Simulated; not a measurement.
{"formula": "Ba2RhNbO6", "space_group": "P6_3/mmc", "property": "spin–orbit splittings at the band edges", "method": {"name": "r²SCAN with spin–orbit coupling", "program": "dft", "known_error": "In our tests on 11 semiconductors with no atom heavier than tellurium, r²SCAN's split-off energies were typically 5% under the measured ones (in Carrier and Wei, arXiv:cond-mat/0403409), while its gaps are usually too narrow, and its spin splittings have had only one test against measurement (Sakano et al., arXiv:1205.3005)."}, "notes": ["The bands, and so the gap, were made self-consistent with spin–orbit coupling, with no atom moved.", "The crystal has an inversion, which with time reversal keeps every level twofold, so no band's spins are split.", "The remaining notes are on the crystal's structure and ground state.", "In our tests on compounds of Rh, Ir, Pd, Pt or Au with oxygen or a halogen, the gap in r²SCAN was typically 30 to 50% narrower than HSE06's, which may itself be too wide."], "values": {"r²SCAN_gap_without_the_coupling_eV": 1.97, "r²SCAN_gap_with_the_coupling_eV": 1.92, "valence_top_at": "M", "conduction_bottom_at": "Γ", "valence_spin_splitting_meV": 0, "valence_spin_splitting_coefficient_α_eV_Å": 0, "conduction_spin_splitting_meV": 0, "conduction_spin_splitting_coefficient_α_eV_Å": 0}, "structure": {"cell": {"a": 5.76, "c": 19.134}, "sites": [["Ba", "2a", 0, 0, 0], ["Ba", "2c", "1/3", "2/3", 0.25], ["Ba", "4f", "1/3", "2/3", 0.639], ["Rh", "4e", 0, 0, 0.1795], ["Nb", "4f", "1/3", "2/3", 0.0631], ["O", "6g", 0.5, 0, 0], ["O", "6h", 0.8485, 0.697, 0.25], ["O", "12k", 0.1713, 0.3426, 0.1191]], "relaxed_in": "r²SCAN", "starting_structure": "a guess, made by putting other elements into another crystal's structure, and relaxing or resizing it with learned potentials"}, "ground_state": {"method": "r²SCAN", "program": "dft", "energy_above_hull_meV_per_atom": 0, "magnetic_order": "none"}, "notes_on_the_results": {"notes": ["Without the coupling, neither edge is a threefold level that lies clear of the other bands, so no split-off energy is given."]}, "run_times": {"this_property": ["r²SCAN+SOC single point with band energies (40 atoms, 32 k-points, with a search for the band edges over many further k-points): 32 s on 16 vCPUs (AMD EPYC)."]}}